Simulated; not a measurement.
{"formula": "Sr2Ir3ZnSn4", "space_group": "P-4m2", "property": "optical response and colour of a metal", "method": {"name": "r²SCAN", "program": "dft", "known_error": "In our tests on 21 metals, its reflectance near 633 nm missed the measured one by 4 percentage points in the median, but by 19 to 28 in copper, TiN and AuAl₂, and in an earlier test by 38 in VN."}, "notes": ["The spectrum is that of independent particles, without local fields or spin–orbit coupling. The free electrons' damping isn't calculated, but taken as 0.1 eV. The transitions between bands are smeared by 0.1 eV, and their lifetimes, which would smooth peaks and dips, are left out.", "A reflectance is a flat surface's at normal incidence, and the colour is that of its mirror reflection in daylight. They and ε are means over polarisations. The film is free-standing and has that mean ε, and the sunlight is AM1.5G. The sphere is far smaller than the wavelength, and a value for a range is a mean over photon energy. The dip is the lowest clear local minimum from 390 to 750 nm, and its place is only rough.", "The lowest plasmon is taken as the first energy at which ε₁ rises through zero with an ε₂ under 2, or under 5 if that zero is sharp. The strongest peak of energy loss can lie far higher. Over 8 eV ε₁ often grazes zero, so the plasmon can be many eV wide, and another zero could have counted. Its energy hasn't been tested against measurement."], "structure": {"cell": {"a": 4.536, "c": 11.021}, "sites": [["Sr", "2g", 0, 0.5, 0.2494], ["Ir", "1a", 0, 0, 0], ["Ir", "2g", 0, 0.5, 0.6279], ["Zn", "1b", 0.5, 0.5, 0], ["Sn", "1c", 0.5, 0.5, 0.5], ["Sn", "1d", 0, 0, 0.5], ["Sn", "2g", 0, 0.5, 0.8676]], "relaxed_in": "r²SCAN", "starting_structure": "a calculated one from the Alexandria database"}, "values": {"unscreened_plasma_energy_of_free_electrons_eV": 4.07, "least_unscreened_plasma_energy_over_polarisations_eV": 2.6, "polarisation_of_plasmon_and_onset": "across c", "lowest_plasmon_eV": 13.55, "interband_onset_eV": null, "reflectance_percent": {"450 nm": 48, "550 nm": 57, "633 nm": 52, "650 nm": 54}, "permittivity_at_633_nm": {"ε1": -3.0, "ε2": 12}, "dip_in_reflectance": {"wavelength_nm": 620, "reflectance_percent": 52}, "interband_ε2": {"0.5 eV": 78, "0.75 eV": 52, "1 eV": 33, "1.25 eV": 25, "1.5 eV": 19, "2 eV": 13, "3 eV": 6.8, "5 eV": 7.1}, "plasmonic_quality_−ε1/ε2_at_633_nm": 0.24, "colour_CIELAB": {"L*": 79, "a*": -6, "b*": 6, "C*": 8}, "sunlight_absorbed_by_an_opaque_piece_percent": 38, "daylight_through_a_10_nm_film_percent": 32, "width_of_hyperbolic_range_eV": 0.0, "absorption_of_a_small_sphere_in_water_um2_per_um3": {"400 to 700 nm": 27, "700 to 1350 nm": 6.0}, "mean_interband_ε2_from_800_to_2500_nm": 39}, "ground_state": {"method": "r²SCAN", "program": "dft", "energy_above_hull_meV_per_atom": 78, "magnetic_order": "none"}, "notes_on_the_results": {"notes": ["The free electrons' plasma energy is 4.07 eV (4.6 across c and 2.6 along c). The plasmon is given for light polarised across c, where the crystal conducts best. That polarisation's ε₁ first rises through zero at 3.58 eV, but with an ε₂ of 5.2 that is too damped to count as a plasmon. The lowest zero that is sharp, or has little loss, is the plasmon at 13.55 eV.", "Up to 8 eV, the mean ε₂ of the transitions between bands has a local peak of 7.1 at 6.7 eV. For light polarised across c, the ε₂ of the transitions between bands is already over 1 at 0.3 eV, the lowest energy that is looked at, so no onset is given. A clear window, in which it stays under 1 just above the plasmon, is looked for only where the plasmon lies under 5 eV.", "At 633 nm, by axis, ε is −0.99 + 13i across c and −6.9 + 11i along c. Depending on the polarisation, it reflects 49% across c and 60% along c, a contrast of 12 points by the unrounded values.", "Between 0.5 and 5 eV, a small sphere of it in water absorbs with its most prominent peak at 3.44 eV, where its cross-section for each volume is 49 μm² per μm³ and ε is −0.97 + 5.7i for the polarisation that absorbs most. The sphere's plasmon needs ε₁ near −3.5 and a small ε₂.", "From 4.95 eV to 5.99 eV, ε₁ is negative for one polarisation and positive for another, and that is the widest of several such stretches. But to count as hyperbolic it has to be larger in size than ε₂ in both, and no such range is 0.05 eV wide. Within that stretch it comes nearest at 5.40 eV, where ε is 0.82 + 6.6i across c and −0.50 + 6.2i along c."]}, "run_times": {"this_property": ["r²SCAN single point with independent-particle optics (10 atoms, 256 k-points, 128-point k-mesh for the optics, 163 bands, k·p interpolation between the k-points): 2.6 min on 4 vCPUs (AMD EPYC)."]}}